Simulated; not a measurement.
{"material": "amorphous SiO₂/largely crystalline HfO₂ with an oxide layer of 50% La and 50% Pm", "family": "dipole layers between amorphous silica and largely crystalline hafnia", "design": {"dopant": "La", "codopant": "Pm", "share": 50}, "added_cations_1e14_per_cm2": {"La": 3.63, "Pm": 3.63}, "method": "Learned potentials made this structure. NEP89 quenched the two films, and PET-MAD relaxed them, and then, with every mass set to 25 u, melted the middle of the stack at 5000 K, held it at 3200 K for 4.5 ps, cooled it to 1400 K in 9 ps and then to 100 K, and relaxed it. r²SCAN in our DFT code at 500 eV (PAW, Γ point, dipole correction) then relaxed it for up to 12 steps, towards 0.12 eV/Å. Atoms tagged 0 stayed where the potentials put them, and those tagged 2 moved as one body. The undoped stacks' and crystalline oxides' values were calculated beforehand in our DFT code, with the same PAW files. A threshold shift is the vacuum step of a blank, which is the same stack with a layer of HfO₂, less this stack's. The learned potential is poor for open 4f shells, so it melted La in place of Pm, and only the DFT relaxation tells the two apart. There Pm is trivalent, with its 4f electrons held in the core, so their levels are left out of the gap.", "check_against_measurements": "This method missed its check: for six elements, differences between mean shifts were 0.32 V off, where 0.25 was allowed and predicting no change gives 0.44. That supports a large change's direction, and not its size. The other quantities are unchecked. No measured shift was compared for Pm.", "limits": "There is no silicon channel, gate metal or fixed charge, and the layer was put at the interface by hand. The potentials have no explicit long-range electrostatics. PET-MAD's energies favour large dipoles more than r²SCAN's do, so it probably exaggerates differences between layers. The slab's free faces can set its gap. The melt's height is fixed by an assumed volume for each oxide, which the added thickness mostly repeats.", "note": "This is one small glass. Its step scatters from glass to glass by 0.6 to 1.2 V, depending on the layer, so only the mean of many is a prediction. A state's shares are as our DFT code divides it among the atoms, and another division would give other shares.", "caution": "Some of these results are doubtful; see the notes after them.", "zero_of_the_shifts": "The blank only adds HfO₂ to HfO₂, which should shift nothing, yet its vacuum step lies 0.26 ± 0.05 V from that of the stack with no layer, for an unknown cause. So the zero of these shifts is unsure by about that much, and those from the blank were mostly more negative than the measured ones.", "threshold_shift_of_all_cells_V": {"mean": -0.675, "standard_error": 0.064, "cells": 128, "mean_from_the_stack_with_no_layer": -0.411}, "r2SCAN": {"vacuum_step_hafnia_less_silica_eV": -0.068, "slab_gap_eV": 4.121, "highest_filled_state_shares": {"O": 0.96, "Si": 0.0, "Hf": 0.04, "La": 0.0, "Pm": 0.0}, "lowest_empty_state_shares": {"O": 0.68, "Si": 0.18, "Hf": 0.02, "La": 0.06, "Pm": 0.06}, "threshold_shift_V": -1.227, "largest_force_left_eV_per_angstrom": 0.085, "dopants": {"La": {"effective_coordination_number": 4.85, "oxygen_bond_angstrom": 2.393, "share_of_its_oxygens_on_Si": 0.58, "share_of_its_oxygens_on_Hf": 0.53}, "Pm": {"effective_coordination_number": 4.34, "oxygen_bond_angstrom": 2.305, "share_of_its_oxygens_on_Si": 0.24, "share_of_its_oxygens_on_Hf": 0.76}}, "Si_O_Si_bridges": 42, "oxygens_on_one_Si": 12, "O_O_bonds": 0}, "structure_from_the_learned_potentials": {"cell_angstrom": [10.5, 10.5, 29.0], "elements": "O O Si O O O O Si O O O Si O O O Si O Si Si O O O O O O O Si O Si Si O O O Si O O Si O Si O Si O O O O Si O O Si O Si O O O O Si O O Si O O Si Si O O Si Si O Si Si O O O O Hf O O O O O O O O O Hf Hf O Hf Hf O O Hf O Hf O O O Hf O Hf Hf O O O O O O Hf Hf O O O Hf Hf O O Hf O Hf O O Hf O O O Hf O O O O Hf Hf O Hf O O O Hf O O O O Hf Hf O La O Pm O O La Pm O O La Pm O O La Pm O O O O", "tags": "10001001100001100100101100100110101011111001100111110011100001001111001122121112221222121112211211212121222122111212121122221221111222112111212111111111111111111111", "positions_angstrom": [[6.133, 8.768, 9.766], [10.329, 9.98, 5.259], [3.38, 1.358, 5.962], [6.757, 5.049, 8.156], [0.937, 9.184, 9.659], [6.169, 8.656, 5.459], [4.841, 9.188, 7.641], [3.39, 9.607, 13.365], [5.082, 1.253, 9.748], [3.032, 5.545, 5.034], [8.821, 7.913, 5.335], [7.364, 7.682, 6.002], [7.902, 3.769, 6.187], [3.918, 7.339, 9.428], [3.468, 9.84, 9.851], [0.332, 0.782, 6.077], [10.494, 8.426, 7.367], [4.001, 2.181, 8.991], [10.331, 9.633, 8.456], [9.469, 2.91, 8.183], [8.924, 4.845, 10.132], [4.723, 3.605, 8.783], [5.957, 4.747, 10.783], [7.044, 0.192, 8.349], [10.488, 4.592, 6.479], [1.016, 7.548, 5.068], [9.951, 3.809, 9.474], [3.54, 8.05, 5.696], [9.413, 3.357, 6.622], [4.755, 4.643, 11.922], [0.112, 6.279, 11.553], [0.295, 0.471, 7.681], [2.661, 2.41, 9.88], [10.304, 8.426, 5.737], [4.625, 3.072, 12.443], [1.853, 0.997, 5.642], [2.077, 9.824, 10.66], [5.137, 5.65, 13.129], [3.393, 2.389, 13.261], [3.299, 3.085, 14.703], [1.552, 2.258, 11.019], [9.912, 2.078, 5.755], [6.963, 6.157, 5.698], [7.119, 2.751, 9.374], [0.787, 4.733, 8.965], [3.625, 4.202, 5.8], [1.872, 6.428, 7.199], [2.355, 9.041, 12.084], [7.371, 9.1, 8.705], [3.325, 5.008, 11.293], [6.181, 4.081, 9.324], [1.271, 0.655, 11.151], [3.558, 1.579, 7.569], [3.666, 2.724, 5.11], [7.445, 0.676, 10.967], [4.561, 8.754, 9.188], [2.846, 9.224, 14.838], [4.324, 0.111, 5.495], [2.386, 6.914, 5.716], [5.187, 4.408, 6.167], [7.48, 7.823, 7.602], [8.008, 4.977, 14.147], [4.714, 9.126, 6.04], [2.556, 3.998, 7.023], [8.294, 5.516, 12.662], [9.054, 6.064, 11.292], [6.713, 1.19, 9.646], [1.962, 2.762, 12.49], [6.7, 4.818, 6.544], [1.29, 4.928, 7.435], [8.175, 7.356, 10.977], [8.927, 9.402, 9.207], [6.36, 5.729, 23.902], [1.11, 8.483, 22.141], [0.29, 0.725, 17.303], [1.102, 5.755, 21.95], [0.261, 1.905, 19.055], [4.141, 3.728, 17.953], [6.494, 4.656, 20.025], [4.614, 8.484, 22.13], [4.613, 0.509, 21.945], [6.361, 0.478, 23.897], [10.106, 7.096, 19.862], [2.858, 5.73, 23.896], [9.863, 9.602, 22.439], [8.109, 1.766, 23.534], [2.628, 4.41, 20.229], [8.109, 7.014, 23.532], [1.03, 8.727, 19.755], [4.467, 9.105, 18.271], [9.223, 7.757, 16.373], [4.61, 1.767, 23.528], [4.609, 3.233, 22.139], [4.506, 0.028, 19.742], [8.817, 10.439, 17.809], [9.86, 8.167, 23.966], [7.208, 6.152, 14.96], [8.181, 0.27, 19.677], [6.358, 8.17, 23.953], [5.991, 3.147, 18.555], [4.61, 7.019, 23.523], [7.097, 7.345, 18.966], [6.358, 2.92, 23.963], [6.712, 8.637, 16.344], [1.106, 3.23, 22.139], [9.857, 5.725, 23.902], [8.116, 8.479, 22.141], [7.457, 6.838, 16.946], [9.856, 4.349, 22.432], [9.857, 2.918, 23.959], [5.474, 6.19, 17.158], [9.763, 4.488, 20.294], [8.238, 6.048, 19.887], [2.857, 4.351, 22.432], [9.285, 4.411, 14.929], [2.864, 8.169, 23.953], [1.05, 5.567, 19.773], [9.864, 0.477, 23.911], [8.459, 9.575, 15.707], [7.893, 2.26, 19.284], [2.858, 2.919, 23.959], [2.863, 9.602, 22.428], [8.116, 0.504, 21.954], [4.611, 5.754, 21.946], [9.822, 9.756, 20.318], [1.108, 1.766, 23.531], [2.865, 0.478, 23.895], [10.416, 10.18, 15.6], [2.835, 9.406, 20.368], [6.448, 9.924, 20.28], [9.471, 3.35, 18.558], [6.36, 4.351, 22.433], [8.107, 3.226, 22.139], [1.107, 7.016, 23.53], [1.885, 1.946, 16.948], [4.859, 9.024, 13.152], [8.108, 5.754, 21.95], [2.434, 2.898, 18.699], [8.231, 9.136, 13.743], [3.26, 1.553, 19.756], [1.106, 0.507, 21.95], [8.503, 5.236, 18.048], [6.367, 9.602, 22.428], [8.056, 2.434, 15.314], [9.602, 2.466, 16.697], [6.607, 7.637, 12.686], [6.702, 3.407, 16.777], [5.052, 10.188, 16.365], [9.104, 1.687, 13.827], [0.096, 2.841, 10.605], [4.669, 6.836, 19.168], [1.172, 7.97, 16.056], [1.93, 5.894, 15.671], [6.96, 3.717, 14.159], [2.054, 6.497, 10.426], [9.145, 0.186, 12.3], [7.104, 0.703, 15.624], [3.475, 0.763, 13.256], [4.989, 4.701, 15.447], [1.063, 3.91, 15.511], [1.16, 9.511, 17.965], [5.505, 1.172, 18.332], [0.852, 4.372, 18.126], [2.127, 7.082, 19.044]]}, "structure_after_r2SCAN": {"cell_angstrom": [10.5, 10.5, 29.0], "elements": "O O Si O O O O Si O O O Si O O O Si O Si Si O O O O O O O Si O Si Si O O O Si O O Si O Si O Si O O O O Si O O Si O Si O O O O Si O O Si O O Si Si O O Si Si O Si Si O O O O Hf O O O O O O O O O Hf Hf O Hf Hf O O Hf O Hf O O O Hf O Hf Hf O O O O O O Hf Hf O O O Hf Hf O O Hf O Hf O O Hf O O O Hf O O O O Hf Hf O Hf O O O Hf O O O O Hf Hf O La O Pm O O La Pm O O La Pm O O La Pm O O O O", "tags": "10001001100001100100101100100110101011111001100111110011100001001111001122121112221222121112211211212121222122111212121122221221111222112111212111111111111111111111", "positions_angstrom": [[6.12, 8.79, 9.753], [10.329, 9.98, 5.259], [3.38, 1.358, 5.962], [6.757, 5.049, 8.156], [0.923, 9.146, 9.63], [6.169, 8.656, 5.459], [4.841, 9.188, 7.641], [3.469, 9.439, 13.205], [5.103, 1.223, 9.704], [3.032, 5.545, 5.034], [8.821, 7.913, 5.335], [7.364, 7.682, 6.002], [7.902, 3.769, 6.187], [3.942, 7.329, 9.389], [3.455, 9.838, 9.804], [0.332, 0.782, 6.077], [10.494, 8.426, 7.367], [4.01, 2.168, 8.991], [10.331, 9.633, 8.456], [9.469, 2.91, 8.183], [8.957, 4.891, 9.954], [4.723, 3.605, 8.783], [5.988, 4.708, 10.755], [7.063, 0.163, 8.279], [10.488, 4.592, 6.479], [1.016, 7.548, 5.068], [9.994, 3.804, 9.442], [3.54, 8.05, 5.696], [9.413, 3.357, 6.622], [4.757, 4.492, 11.838], [0.08, 6.492, 11.326], [0.295, 0.471, 7.681], [2.65, 2.325, 9.864], [10.304, 8.426, 5.737], [4.653, 2.891, 12.251], [1.853, 0.997, 5.642], [2.075, 9.778, 10.612], [5.125, 5.436, 13.086], [3.453, 2.194, 13.102], [3.412, 2.838, 14.553], [1.519, 2.184, 10.99], [9.912, 2.078, 5.755], [6.963, 6.157, 5.698], [7.127, 2.717, 9.314], [0.842, 4.7, 8.962], [3.625, 4.202, 5.8], [1.872, 6.428, 7.199], [2.365, 8.913, 11.981], [7.365, 9.086, 8.711], [3.326, 4.866, 11.234], [6.2, 4.048, 9.297], [1.218, 0.579, 11.096], [3.558, 1.579, 7.569], [3.666, 2.724, 5.11], [7.478, 0.597, 10.87], [4.568, 8.757, 9.18], [3.029, 9.021, 14.695], [4.324, 0.111, 5.495], [2.386, 6.914, 5.716], [5.187, 4.408, 6.167], [7.48, 7.823, 7.602], [8.21, 4.607, 13.794], [4.714, 9.126, 6.04], [2.556, 3.998, 7.023], [8.404, 5.403, 12.411], [9.056, 6.113, 11.082], [6.733, 1.154, 9.591], [1.982, 2.639, 12.461], [6.7, 4.818, 6.544], [1.29, 4.928, 7.435], [8.082, 7.34, 10.801], [8.935, 9.407, 9.221], [6.559, 5.241, 23.433], [1.309, 7.995, 21.672], [0.509, 0.316, 16.833], [1.3, 5.267, 21.481], [0.42, 1.453, 18.587], [4.379, 3.26, 17.512], [6.692, 4.175, 19.591], [4.813, 7.997, 21.661], [4.811, 0.022, 21.476], [6.559, -0.009, 23.428], [10.314, 6.62, 19.429], [3.056, 5.242, 23.427], [10.062, 9.115, 21.97], [8.307, 1.278, 23.065], [2.828, 3.943, 19.759], [8.308, 6.527, 23.063], [1.231, 8.261, 19.31], [4.684, 8.628, 17.842], [9.415, 7.384, 16.014], [4.809, 1.28, 23.059], [4.808, 2.746, 21.67], [4.709, -0.456, 19.278], [8.999, 10.024, 17.349], [10.059, 7.68, 23.497], [7.41, 5.686, 14.715], [8.382, -0.2, 19.237], [6.557, 7.682, 23.484], [6.22, 2.65, 18.152], [4.808, 6.532, 23.054], [7.33, 6.938, 18.612], [6.556, 2.432, 23.494], [6.87, 8.193, 15.829], [1.305, 2.743, 21.67], [10.056, 5.238, 23.433], [8.315, 7.992, 21.672], [7.661, 6.466, 16.612], [10.054, 3.862, 21.963], [10.055, 2.43, 23.49], [5.682, 5.787, 16.862], [9.966, 4.007, 19.825], [8.468, 5.597, 19.457], [3.055, 3.863, 21.963], [9.534, 3.986, 14.434], [3.062, 7.682, 23.484], [1.247, 5.096, 19.302], [10.062, -0.01, 23.442], [8.64, 9.206, 15.349], [8.088, 1.788, 18.866], [3.056, 2.431, 23.49], [3.062, 9.114, 21.959], [8.314, 0.016, 21.485], [4.81, 5.267, 21.477], [10.013, 9.274, 19.849], [1.307, 1.278, 23.062], [3.063, -0.01, 23.426], [10.605, 9.741, 15.154], [3.045, 8.919, 19.906], [6.649, 9.457, 19.824], [9.632, 2.89, 18.09], [6.559, 3.863, 21.964], [8.305, 2.739, 21.67], [1.306, 6.529, 23.061], [2.067, 1.54, 16.492], [4.927, 8.864, 12.936], [8.306, 5.266, 21.481], [2.661, 2.447, 18.234], [8.371, 8.765, 13.384], [3.447, 1.062, 19.251], [1.304, 0.02, 21.481], [8.717, 4.825, 17.602], [6.565, 9.115, 21.959], [8.266, 1.996, 14.826], [9.806, 2.036, 16.218], [6.625, 7.358, 12.668], [6.98, 2.954, 16.417], [5.269, 9.73, 15.985], [9.304, 1.196, 13.398], [0.105, 2.85, 10.589], [4.843, 6.364, 18.855], [1.288, 7.642, 15.677], [1.985, 5.597, 15.281], [7.175, 3.344, 13.721], [2.14, 6.471, 10.452], [9.184, -0.315, 11.896], [7.262, 0.308, 15.211], [3.518, 0.58, 13.022], [5.223, 4.266, 15.23], [1.208, 3.596, 15.213], [1.33, 9.076, 17.533], [5.714, 0.68, 17.861], [1.041, 3.914, 17.647], [2.328, 6.618, 18.61]]}, "notes_on_the_results": {"known_limit": "Where our DFT code holds a lanthanide's 4f shell in the core, it uses pslibrary's PAW files with an added f projector. That projector was set by agreement with VASP, so a repeat in VASP isn't wholly independent. "}, "run_times": ["melt and quench of 2 cells with the learned potential PET-MAD, 64 runs (164 atoms): 2,078 to 4,706 s each on 4 vCPUs (AMD EPYC, Intel Xeon).", "r²SCAN relaxation in our DFT code, 128 runs (164 atoms): 149 to 1,070 s each on 16 vCPUs (AMD EPYC, Intel Xeon).", "HSE06 single point in our DFT code, 4 runs (164 atoms): 526 to 915 s each on 16 vCPUs (AMD EPYC, Intel Xeon)."]}